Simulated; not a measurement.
{"property": "capture of carriers at a defect's level", "host": "Hf₀.₅Zr₀.₅O₂ in hafnia's polar orthorhombic form, with Hf and Zr in alternate (001) planes", "formula": "HfZrO4", "space_group": "Pc", "defect": "N on a site of O next to Sr on a site of Hf", "symbol": "N_O–Sr_Hf", "level": "(-1/-2)", "lies_on": "site 4 of O's 4 kinds (2 Hf and 2 Zr at a mean 2.19 Å in the crystal)", "method": "Every value is calculated by DFT, and not measured, in our plane-wave PAW DFT code. Each is under its method's name: the screened hybrid HSE06; DD-r²SCAN, which is r²SCAN with a share of 1/ε∞ = 0.205 of unscreened exact exchange; the middle-range hybrid HISS; or plain r²SCAN, whose gap is too narrow. The cell has 144 sites, on r²SCAN's lattice, with one mean-value k-point and smooth cutoffs centred on 510 eV (HSE06 and HISS) and 540 eV (DD-r²SCAN and r²SCAN). Each charge's start came from a search of many sites, shapes and spins in r²SCAN and HSE06, on an earlier build. HSE06 relaxed those starts. To find two states that a downhill path joins, one charge's structure is then given the other charge and relaxed. Each method relaxed both states at those spins, and followed each along the line through the minima, with closed shells kept unpolarised. Lower electronic states were searched for at both minima's structures, and not at the other points. The points take a looser SCF tolerance than the default, which moved a test's energy by under 0.2 meV. Where the carrier leaves its orbital on the defect, the difference of the two curves is extended as a straight line. Levels have Kumagai and Oba's correction (Phys. Rev. B 89, 195205), and count from that method's own band edges. The ions beyond the cell are added, as a second vibration that a point charge displaces, to the relaxation energies, Huang–Rhys factors, light, barriers and cross-sections. Cross-sections follow Alkauskas, Yan and Van de Walle (Phys. Rev. B 90, 075202), on each method's anharmonic curves. All take HSE06's electron–phonon coupling with the bands within 26 meV of the edge, uncorrected for the cell's charge, and a point charge's Sommerfeld factor at HSE06's harmonic mean mass. That analysis is by our own code. There is no spin–orbit coupling, dispersion term, vibrational entropy or narrowing of the gap by vibrations.", "lab_check": {"result": "This kind missed most of the marks that were set before it was compared with measurements. Only its levels passed. The figures are HSE06's, mostly for Si, Ge and GaN, and no gate oxide or silicon nitride was checked.", "levels": "Passed in HSE06 and DD-r²SCAN, and missed in the other two. 55 of 57 were found, and missed by 0.13 eV on average (10% of the gap), and by up to 0.67. DD-r²SCAN's missed by 0.13, HISS's by 0.18 and r²SCAN's by 0.28. Differences within a host missed by 0.14 eV, which is 90% of their mean size, though those over 0.2 eV had the right sign in 93% of pairs. The only three in oxides (Ga₂O₃ and ZnO) were all about 0.4 eV too shallow (34 to 71% of their depth). HSE06's gaps of GaN and AlN are 8% too narrow, and the other hybrids' 5 to 16% too wide. Oxides' gaps may be further off.", "relaxation_energies": "Missed. 20 were too large by 0.17 eV on average (53% of the measured mean), as an offset and not a factor, and the other hybrids' were larger still. In GaN about 0.07 eV of that comes from how the measured ones are defined. Changes within a host were good to 28%, and those over 0.1 eV had the right sign in 96% of pairs. Ten phonon energies were 37% too low, largely as they leave out the ions beyond the cell.", "light": "Missed. All 16 energies were too low, by 0.45 eV on average (17%; DD-r²SCAN's missed by 12% and HISS's by 11%) and by up to 1.3 in ZnO, though changes over 0.2 eV within a host all had the right sign. Ten widths in GaN were within 11% on average, but their order was unreliable.", "cross_sections": "Missed badly. 30 of 44 got a value. The 16 that release under three times their relaxation energy were off by a median factor of 10, and by up to 10⁵. The other 14 were off by a median factor of about 6,000, and by up to 10¹⁰ or more, nearly all too low, as were all 7 at attractive centres.", "barriers": "Missed. The cross-sections' own had a value for only 11, which missed by 0.02 eV on average, or as much as their size. Of the 16 classical barriers on the curves, 8 were under 0.1 eV, and the rest were 0.12 to 2.3 eV. So a high barrier or a small cross-section here doesn't show that the real capture is slow."}, "known_error": "A random sample, of 69 levels of 25 defects, was repeated in HSE06 in a cell about twice as large, at one k-point. In gaps over 2 eV the levels moved by 0.3% of the gap on average, the relaxation energies by 1.5% of their mean and the barriers by 5% of theirs. In narrower gaps those were 1.3%, 7% and 27%, the last mostly in a few cases. Cross-sections typically moved under twofold, but at worst by over 10⁵ (in Ge). By the later, fuller set of those repeats, about one in nine distances between the minima, and one in seven Huang–Rhys factors, moved by 10% or more. Searching 26 crossings in all coordinates changed their barriers by about 20% of their mean, and lowered 5 by over 0.1 eV. In a small cell, VASP's HSE06 repeated 172 sums of the two relaxation energies to 0.3% of their mean in the wider gaps, and to 0.5% in the narrower. In one more it ended in another electronic state, and was 55% higher. A barrier that rests on an extended curve is rough. Searching 61 defects again, with three times the random moves, found a lower state at 7 of their 183 stable charges (4%).", "definitions": "Q is the mass-weighted distance along the straight line from the higher charge's minimum (x = 0) to the lower's (x = 1). A charge's relaxation energy is its energy at the other's structure above its own minimum. Its phonon energy is from the cell's curvature along Q about that minimum, and its Huang–Rhys factor counts the phonons in its relaxation. A barrier on the curves is the least classical energy at which the two states meet, with the carrier at its band's edge. Tunnelling or a crossing off the line can make a real activation energy far lower, and a repulsive centre's field adds to it. Marcus's is (released − λ)²/4λ, for the mean relaxation energy λ, where the two are within twofold. A capture is inverted if it releases more than the final charge's relaxation energy. Light's energies are vertical ones, between the level and that band's edge. They're given where they lie in the gap and both charges keep the carrier on the defect, and don't show that it glows. A width is at half height, for a Gaussian. It takes one vibration along the line for all those in the cell, and so is narrower than they would give wherever soft and stiff ones both take part. A cross-section is for direct capture by many phonons alone, into one final structure, and is the coefficient over √(3kT/m), with the density-of-states mass. It leaves out capture through excited or hydrogen-like states, other vibrations, Auger capture and light, so a real one can be far larger. The carrier is taken to be in its band, though many oxides trap holes by themselves. A host's atom between the sites, with an empty site beside it, has sometimes just swung aside by about 1 Å, with its bonds whole. A small v is a vacancy.", "notes_with_values_in_HSE06_unless_they_name_another_method": ["In this host HSE06 traps a hole with no defect, about 0.35 eV from its band's edge. So a defect binds one only by as much as its level is deeper than that.", "Some of these results are doubtful; see the notes after them."], "band_gap_eV": {"HSE06": 5.62, "DD-r²SCAN": 6.33, "HISS": 6.49, "r²SCAN": 4.47}, "level_above_valence_band_eV": {"HSE06": 2.74, "DD-r²SCAN": 2.91, "HISS": 3.23, "r²SCAN": 1.81}, "distance_between_the_minima_u½Å": {"HSE06": 4.4, "DD-r²SCAN": 4.48, "HISS": 4.55, "r²SCAN": 4.48}, "longest_move_of_an_atom_Å": {"HSE06": 0.45, "DD-r²SCAN": 0.46, "HISS": 0.48, "r²SCAN": 0.45}, "part_of_each_relaxation_energy_from_ions_beyond_the_cell_eV": 0.29, "states": [{"charge": -1, "net_spin_μB": 0, "structure_in_HSE06": "One Sr lies on a 7-fold site of Hf, with 7 O at 2.30 to 2.86 Å and 1 N at 2.54 Å. One N lies 0.72 Å from a 4-fold site of O, with 1 O at 1.50 Å, 2 Zr at 2.11 to 2.37 Å, 1 Hf at 2.12 Å and 1 Sr at 2.54 Å. Those two atoms are 2.53 Å apart.", "relaxation_energy_eV": {"HSE06": 2.58, "DD-r²SCAN": 2.62, "HISS": 2.91, "r²SCAN": 2.02}, "phonon_energy_meV": {"HSE06": 53, "DD-r²SCAN": 52, "HISS": 56, "r²SCAN": 48}, "Huang_Rhys_factor": {"HSE06": 46.0, "DD-r²SCAN": 48.0, "HISS": 50.0, "r²SCAN": 40.0}}, {"charge": -2, "net_spin_μB": 1, "structure_in_HSE06": "One Sr lies on a 7-fold site of Hf, with 7 O at 2.27 to 3.06 Å and 1 N at 2.35 Å. One N lies on a 4-fold site of O, with 2 Zr at 2.12 to 2.19 Å, 1 Hf at 2.16 Å, 3 O at 2.29 to 2.57 Å and 1 Sr at 2.35 Å. Those two atoms are 2.35 Å apart.", "relaxation_is_a_rough_one_from_an_extended_curve_in": "r²SCAN", "relaxation_energy_eV": {"HSE06": 3.27, "DD-r²SCAN": 3.52, "HISS": 3.67, "r²SCAN": 3.43}, "phonon_energy_meV": {"HSE06": 35, "DD-r²SCAN": 36, "HISS": 37, "r²SCAN": 34}, "Huang_Rhys_factor": {"HSE06": 88.0, "DD-r²SCAN": 94.0, "HISS": 96.0, "r²SCAN": 97.0}}], "electron_capture": {"reaction": "N_O–Sr_Hf(-1) + e⁻ → N_O–Sr_Hf(-2)", "centre": "repulsive", "energy_released_eV": {"HSE06": 2.88, "DD-r²SCAN": 3.42, "HISS": 3.26, "r²SCAN": 2.66}, "barrier_rests_on_an_extended_curve_in": "HSE06, DD-r²SCAN, HISS and r²SCAN", "barrier_on_the_curves_eV": {"HSE06": 0.06, "DD-r²SCAN": 0.02, "HISS": 0.07, "r²SCAN": 0.06}, "Marcus's_barrier_eV": {"HSE06": 0.0, "DD-r²SCAN": 0.01, "HISS": 0.0, "r²SCAN": 0.0}, "absorbed_light_that_frees_the_carrier_eV": {"HSE06": 5.46, "DD-r²SCAN": 6.03, "HISS": 6.17}, "direct_multiphonon_cross_section_at_300_K_cm²": {"HSE06": 8.7e-18, "DD-r²SCAN": 3.5e-17, "HISS": 6.6e-18, "r²SCAN": 1.1e-17}, "its_range_among_the_hybrids_in_decades": 0.7, "in_HSE06": {"coupling_eV_per_u½Å": 0.012, "coupling_taken_at": "N_O–Sr_Hf(-2)", "Sommerfeld_factor_at_300_K": 0.015, "coefficient_at_300_K_cm³_per_s": 7.6e-11, "cross_section_cm²": {"150 K": 1.7e-18, "450 K": 2e-17}, "its_activation_energy_near_300_K_eV": 0.06}}, "hole_capture": {"reaction": "N_O–Sr_Hf(-2) + h⁺ → N_O–Sr_Hf(-1)", "centre": "attractive", "energy_released_eV": {"HSE06": 2.74, "DD-r²SCAN": 2.91, "HISS": 3.23, "r²SCAN": 1.81}, "barrier_on_the_curves_eV": {"HSE06": 0.01, "DD-r²SCAN": 0.03, "HISS": 0.03, "r²SCAN": 0.02}, "Marcus's_barrier_eV": {"HSE06": 0.0, "DD-r²SCAN": 0.0, "HISS": 0.0, "r²SCAN": 0.08}, "emitted_light_eV": {"HSE06": 0.16, "DD-r²SCAN": 0.3, "HISS": 0.32}, "doubts_on_the_cross_section": "The coupling along the line is very weak, as it is where symmetry forbids it, so other vibrations, or a band just past the edge, may carry the capture. The coupling was taken at a minimum beyond the stretch over which the curves follow one orbital, so it may be another orbital's. An attractive centre often captures much faster through its hydrogen-like states.", "direct_multiphonon_cross_section_at_300_K_cm²": {"HSE06": 3.7e-17, "DD-r²SCAN": 2.1e-17, "HISS": 2e-17, "r²SCAN": 3.3e-17}, "its_range_among_the_hybrids_in_decades": 0.3, "in_HSE06": {"coupling_eV_per_u½Å": 0.0002, "coupling_taken_at": "N_O–Sr_Hf(-1)", "Sommerfeld_factor_at_300_K": 18.0, "coefficient_at_300_K_cm³_per_s": 2.7e-10, "cross_section_cm²": {"150 K": 7.3e-17, "450 K": 2.4e-17}, "its_activation_energy_near_300_K_eV": -0.03}}, "agreement_between_methods": {"the_level_lies": {"in the gap's lower half": "HSE06, DD-r²SCAN, HISS and r²SCAN"}, "the_lower_barrier_on_the_curves_is": {"the hole's": "HSE06", "neither, within 0.05 eV or both too high": "DD-r²SCAN, HISS and r²SCAN"}, "the_electron's_capture_is": {"not inverted": "HSE06, DD-r²SCAN, HISS and r²SCAN"}, "the_hole's_capture_is": {"inverted": "HSE06, DD-r²SCAN and HISS", "not inverted": "r²SCAN"}, "range_of_λ_among_the_hybrids_as_percent_of_its_mean": 12}, "atoms_in_HSE06": {"orbital_that_takes_the_carrier": "By Löwdin's projections at x = 0.5 and one k-point, which can make like atoms differ, it has 53% on N1 (mostly p) and 26% on O1 (mostly p), and 0% on the half of the atoms that is furthest from the defect.", "bonds_and_near_distances_that_change_most_Å_from_-1_to_-2": ["O1–N1 1.501 → 2.289", "Zr4–O1 2.352 → 2.011", "Zr1–O11 2.788 → 3.090", "O10–Sr1 2.861 → 3.060", "Sr1–N1 2.535 → 2.346", "Zr2–N1 2.369 → 2.193"], "columns": "atom | place at x = 0, in Å from the defect's middle | move to x = 1, in Å | moments at x = 0 and 1, in μB | Bader charges likewise", "nearest_atoms": ["Sr1 | 0.72 0.81 -0.66 | 0.08 0.06 -0.10 | 0.00 0.06 | 1.60 1.58", "N1 | -0.72 -0.81 0.66 | 0.05 0.44 -0.07 | 0.00 0.66 | -0.99 -1.30", "O1 | -1.24 -2.15 1.09 | -0.01 -0.39 -0.07 | 0.00 0.12 | -1.00 -1.32", "Zr1 | 0.77 -1.62 1.91 | -0.17 0.05 -0.12 | 0.00 0.02 | 2.66 2.68", "Hf1 | -1.89 -1.54 -0.96 | 0.08 -0.01 0.12 | 0.00 0.02 | 2.71 2.74", "O2 | -0.12 2.69 -1.68 | -0.02 0.03 -0.01 | 0.00 0.00 | -1.35 -1.35", "Zr2 | -2.12 0.76 1.75 | 0.00 0.04 -0.01 | 0.00 0.02 | 2.70 2.69", "O3 | 1.47 1.84 1.38 | -0.01 0.02 -0.04 | 0.00 0.00 | -1.34 -1.34", "O4 | -0.85 -0.28 -2.17 | 0.01 -0.03 0.00 | 0.00 0.01 | -1.37 -1.37", "O5 | 2.25 -0.61 0.62 | -0.03 -0.01 -0.04 | 0.00 0.01 | -1.38 -1.37", "O6 | 2.66 1.95 -1.66 | 0.06 0.00 -0.02 | 0.00 0.01 | -1.36 -1.36", "O7 | 2.03 -0.67 -2.13 | 0.02 -0.01 -0.03 | 0.00 0.00 | -1.39 -1.39", "O8 | -0.67 -0.12 3.09 | -0.05 -0.03 0.00 | 0.00 0.01 | -1.39 -1.38", "O9 | -3.23 -0.53 0.41 | 0.01 -0.03 0.04 | 0.00 0.01 | -1.38 -1.38", "O10 | -1.14 2.34 0.89 | -0.05 0.12 0.05 | 0.00 0.02 | -1.39 -1.38", "Zr3 | 0.53 3.51 1.78 | -0.01 0.01 -0.01 | 0.00 0.00 | 2.72 2.71", "Zr4 | -2.15 -4.21 1.76 | 0.04 0.00 -0.03 | 0.00 0.01 | 2.73 2.72", "O11 | 2.54 -3.13 3.44 | 0.04 -0.06 0.07 | 0.00 0.00 | -1.40 -1.39"]}, "curves_in_HSE06": {"columns": "x | Q in u½Å | the cell's energy in eV above its own minimum, of N_O–Sr_Hf(-1) | of N_O–Sr_Hf(-2). Brackets mark a point that the curve leaves out, as one charge's electrons are changing their state there or before it, and a dash one that wasn't obtained.", "points": ["-0.48 | -2.12 | 2.663 | –", "-0.38 | -1.68 | 1.450 | –", "-0.27 | -1.19 | 0.631 | –", "-0.18 | -0.81 | 0.259 | (3.297)", "0.00 | 0.00 | 0.000 | (2.982)", "0.25 | 1.10 | 0.299 | 1.877", "0.50 | 2.20 | 0.933 | 0.779", "0.75 | 3.30 | 1.642 | 0.183", "1.00 | 4.40 | 2.294 | 0.000", "1.22 | 5.35 | 2.833 | 0.135", "1.46 | 6.40 | 3.523 | 0.615", "1.68 | 7.38 | (4.389) | 1.419", "1.90 | 8.36 | – | 2.618"]}, "host_crystal": {"primitive_cell_Å": ["0.0000 5.0511 0.0000", "-0.0077 0.0000 5.0781", "5.2654 0.0000 -0.0080"], "supercell_matrix": [[-2, 1, -1], [1, -2, -1], [-1, -2, 1]], "nearest_image_Å": 12.5, "means_over_directions_in_r²SCAN": {"optical_permittivity": 4.88, "static_permittivity": 23.6, "mean_longitudinal_optical_phonon_meV": 83}, "masses_of_one_band_and_valley_in_HSE06": {"electron": {"density_of_states": 1.8, "harmonic_mean": 1.8}, "hole": {"density_of_states": 2.5, "harmonic_mean": 1.7}}}, "notes_on_the_results": {"notes_with_values_in_HSE06_unless_they_name_another_method": ["At the other charge's structure N_O–Sr_Hf(-1) has a lower electronic state than the one whose values are given: by 0.18 eV in HSE06 (net spin 0 μB), 0.33 eV in DD-r²SCAN (net spin 0 μB), 0.32 eV in HISS (net spin 0 μB) and 0.21 eV in r²SCAN (net spin 2 μB).", "This N_O–Sr_Hf(-2) lies 0.07 eV above the lowest that was found at that charge, and so is metastable. The level between the two charges' lowest states is at 2.67 eV from the valence band's edge.", "N_O–Sr_Hf(-2) is never the lowest charge (a negative U), by at least 0.09 eV: -1 and -3 are equal at 2.57 eV from the valence band's edge, though their lowest states and its own aren't all on one kind of site.", "In the search for starts this pair at -2 lay above its separated parts at every Fermi level, so there it isn't bound, and would last only while they can't move.", "In HSE06, DD-r²SCAN and HISS the carrier changes its orbital on the defect between the minima. The curves keep to one orbital, so barriers beyond that change are less sure."]}, "run_times": ["HSE06 relaxation and search for lower electronic states in our DFT code, 4 runs (144 atoms): 28 to 44 s each on one H100.", "HSE06 in our DFT code: both charges' relaxations, the points of both curves, and the searches for lower electronic states (144 atoms): 258 s on one H100.", "HSE06 relaxation of the perfect supercell, and band edges in the primitive cell, in our DFT code (144 atoms): 24 s on one H200.", "HSE06 electron–phonon couplings with the band edges in our DFT code (144 atoms): 139 s on one H100.", "DD-r²SCAN in our DFT code: both charges' relaxations, the points of both curves, and the searches for lower electronic states (144 atoms): 386 s on one H100.", "DD-r²SCAN relaxation of the perfect supercell, and band edges in the primitive cell, in our DFT code (144 atoms): 24 s on one H200.", "HISS in our DFT code: both charges' relaxations, the points of both curves, and the searches for lower electronic states (144 atoms): 356 s on one H100.", "HISS relaxation of the perfect supercell, and band edges in the primitive cell, in our DFT code (144 atoms): 34 s on one H200.", "r²SCAN in our DFT code: both charges' relaxations, the points of both curves, and the searches for lower electronic states (144 atoms): 1,037 s on 32 vCPUs (Intel Xeon 6975P-C).", "r²SCAN relaxation of the perfect supercell, and band edges in the primitive cell, in our DFT code (144 atoms): 17 s on 32 vCPUs (AMD EPYC)."]}